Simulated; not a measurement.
{"formula": "InS2BrO8", "space_group": "C2/m", "property": "orbital make-up of the electronic states", "method": {"name": "r²SCAN, with Löwdin's projections of the states", "program": "our DFT code", "known_error": "In our tests on 61 crystals, our DFT code and VASP agreed within 0.05 eV on a centre and 1 point on a share nine times in ten, but another choice of orbitals often changes a share by 10 to 60% of itself, and typically moves a centre by 0.1 eV, or by 0.3 for an early metal's d and 0.7 for a metal's p."}, "notes": ["Our DFT code projects the states on free atoms' orbitals, made orthogonal by Löwdin's method, and our own script averages over energy, so counts and shares are approximate.", "A shell's centre is the mean energy of the middle 80% of its filled states, over all its element's atoms, and its marks are the means around their 10% and 90% points. Its count includes its share of the bonds, so a formally empty shell has one too.", "Energies are from the valence-band top, and states are counted down to −12 eV, or −17 for In 5s. A shell may have gaps between its marks, so its centre is a mean and needn't be a level. Weight in a distant band can pull a mark far out, and the centre too.", "The shares of the highest filled and the lowest empty state are means over any states that are degenerate with them. Those within 0.3 eV can differ, since a flatter band nearby can outweigh that state.", "The rest of the states lies in shells that aren't named, such as most elements' outer s, or in no orbital, as between the atoms.", "These states are calculated without spin–orbit coupling, which would split Br 4p and In 5p.", "The remaining notes are on the crystal's structure and ground state.", "The gap in r²SCAN is typically 20 to 30% too narrow, by our tests."], "caution": "Some of these results are doubtful; see the notes after them.", "structure": {"cell": {"a": 9.148, "b": 5.358, "c": 8.314, "beta": 104.87}, "sites": [["In", "2a", 0, 0, 0], ["S", "4i", 0.2996, 0, 0.7918], ["Br", "2c", 0, 0, 0.5], ["O", "4i", 0.1881, 0, 0.8905], ["O", "4i", 0.2289, 0, 0.6092], ["O", "8j", 0.1042, 0.2761, 0.1727]], "relaxed_in": "r²SCAN", "starting_structure": "a calculated one from the Alexandria database"}, "values": {"filled_shells": {"In 5s": {"electrons_per_atom": 0.5, "centre_eV": -9.23, "lower_mark_eV": -11.4, "upper_mark_eV": -4.2}, "In 5p": {"electrons_per_atom": 0.8, "centre_eV": -7.34, "lower_mark_eV": -10.5, "upper_mark_eV": -3.2}, "S 3p": {"electrons_per_atom": 1.2, "centre_eV": -7.21, "lower_mark_eV": -8.7, "upper_mark_eV": -4.3}, "Br 4p": {"electrons_per_atom": 4.6, "centre_eV": -1.19, "lower_mark_eV": -5.9, "upper_mark_eV": -0.1}, "O 2p": {"electrons_per_atom": 4.8, "centre_eV": -3.92, "lower_mark_eV": -8.3, "upper_mark_eV": -1.5}}, "shares_within_0.3_eV_of_the_valence_band_top_percent": {"Br 4p": 66, "O 2p": 32, "the rest": 1}, "shares_within_0.3_eV_of_the_conduction_band_bottom_percent": {"Br 4p": 48, "O 2p": 16, "In 5s": 13, "S 3p": 5, "the rest": 19}, "shares_of_the_highest_filled_state_percent": {"Br 4p": 58, "O 2p": 41, "the rest": 1}, "shares_of_the_lowest_empty_state_percent": {"Br 4p": 40, "In 5s": 21, "O 2p": 12, "S 3p": 4, "the rest": 23}}, "ground_state": {"method": "r²SCAN", "program": "our DFT code", "energy_above_hull_meV_per_atom": 48, "magnetic_order": "none"}, "notes_on_the_results": {"notes": ["What a shell has below the lowest energy that is counted, as in the 2s bands of N, O and F, is left out, so its count can be short. That limit may run through a band here, so the marks and centres of In 5p may depend on it."]}, "run_times": {"this_property": ["Our DFT code, r²SCAN single point with density of states (12 atoms, 108 k-points, 1,008-point k-mesh for the density of states): 30 s on 16 vCPUs (Intel Xeon)."]}}